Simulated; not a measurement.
{"formula": "Ti5NbIr2", "space_group": "P-4m2", "property": "electric field gradients and quadrupole couplings", "method": {"name": "r²SCAN", "program": "dft", "known_error": "These runs use the DFT code's usual PAW data, as the ground state did."}, "notes": ["The gradients are for atoms at rest. Vzz is the tensor's principal value of largest size. A coupling is the size of eQVzz/h, for the isotope's tabulated quadrupole moment Q (Stone, IAEA, INDC(NDS)-0833, 2021). A site's number counts its element's sites in the structure's order.", "Spin–orbit coupling is left out, which can move the gradients at and beside Ir. In our tests it moved some heavy elements' by next to nothing, and Bi's in Bi₂Se₃ by over half.", "The gradients are those of the magnetic state, whose order, uneven filling of the orbitals or slight distortion can give a site a gradient or an asymmetry that the structure's symmetry forbids. Where it makes a site's atoms differ, the largest is given. An NQR line leaves out the hyperfine field of that order, which would split it."], "caution": "Some of these results are doubtful; see the notes after them.", "values": {"sites": {"Ti1": {"Vzz_1e21_V_per_m2": 3.3, "asymmetry": 0.0, "isotope": "49Ti", "quadrupole_coupling_size_MHz": 19.7, "highest_NQR_line_MHz": 4.22}, "Ti2": {"Vzz_1e21_V_per_m2": 4.98, "asymmetry": 0.0, "isotope": "49Ti", "quadrupole_coupling_size_MHz": 29.8, "highest_NQR_line_MHz": 6.38}, "Nb": {"Vzz_1e21_V_per_m2": 18.8, "asymmetry": 0.0, "isotope": "93Nb", "quadrupole_coupling_size_MHz": 145, "highest_NQR_line_MHz": 24.2}, "Ir": {"Vzz_1e21_V_per_m2": -4.36, "asymmetry": 0.02, "Vzz_axis": "at right angles to c", "isotope": "191Ir", "quadrupole_coupling_size_MHz": 86.1, "highest_NQR_line_MHz": 43.0}}}, "structure": {"cell": {"a": 5.056, "c": 4.963}, "sites": [["Ti", "1a", 0, 0, 0], ["Ti", "4k", 0.2498, 0.5, 0.2465], ["Nb", "1d", 0, 0, 0.5], ["Ir", "2g", 0, 0.5, 0.7474]], "relaxed_in": "r²SCAN", "starting_structure": "a calculated one from the Open Quantum Materials Database"}, "ground_state": {"method": "r²SCAN", "program": "dft", "energy_above_hull_meV_per_atom": 0, "magnetic_order": "antiferromagnetic", "kind_of_order_is_decided_in_this_method": false}, "notes_on_the_results": {"notes": ["Among the atoms of Ir, Vzz lies along 2 different directions.", "By Löwdin's projections in the DFT code, Ir's d orbitals hold 7.94 electrons, and dxy + dx²−y² − (dxz + dyz)/2 − dz² is +0.02, with z along the axis of Vzz. These counts move charge from anions to cations, so they compare only between sites with like neighbours, and to about 0.03 electron. A positive imbalance makes Vzz more positive, but uneven p orbitals, which aren't counted, often outweigh it.", "The gradient at Ir is less sure than the known error says.", "At Ti1, Ti2 and Nb, a coarser mesh of k-points may change the gradient by up to a quarter, or by 0.04 × 10²¹ V/m² where it is small.", "The remaining notes are on the crystal's structure and ground state.", "The magnetic order is undecided, since the lowest states are too close to rank with confidence. DFT often gives a metal weak moments that the real one lacks, so this one's may not be real."]}, "run_times": {"this_property": ["r²SCAN single point with electric field gradients (16 atoms, 810 k-points, spin-polarised): 1.8 min on 16 vCPUs (Intel Xeon).", "r²SCAN single point with electric field gradients on a coarser k-mesh as a check (16 atoms, 384 k-points, spin-polarised): 2.9 min on 4 vCPUs (Intel Xeon).", "r²SCAN single point (16 atoms, 384 k-points, spin-polarised): 94 s on 16 vCPUs (AMD EPYC).", "Together these used 66 vCPU-minutes."]}}